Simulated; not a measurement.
{"formula": "Rb3Mg2Cl7", "space_group": "I4/mmm", "property": "electric field gradients and quadrupole couplings", "method": {"name": "r²SCAN+rVV10", "program": "dft", "known_error": "In our tests on 74 crystals, 83 quadrupole couplings of various elements lay typically 10% from the measured ones, and within 25% four times in five, though small ones can be far off."}, "notes": ["The gradients are for atoms at rest. Vzz is the tensor's principal value of largest size. A coupling is the size of eQVzz/h, for the isotope's tabulated quadrupole moment Q (Stone, IAEA, INDC(NDS)-0833, 2021). A site's number counts its element's sites in the structure's order.", "The remaining notes are on the crystal's structure and ground state.", "The gap of a halide in r²SCAN+rVV10 is typically 25 to 35% too narrow, by our tests."], "values": {"sites": {"Rb1": {"Vzz_1e21_V_per_m2": 0.47, "asymmetry": 0.0, "isotope": "87Rb", "quadrupole_coupling_size_MHz": 1.53, "highest_NQR_line_MHz": 0.763}, "Rb2": {"Vzz_1e21_V_per_m2": -1.12, "asymmetry": 0.0, "isotope": "87Rb", "quadrupole_coupling_size_MHz": 3.6, "highest_NQR_line_MHz": 1.8}, "Mg": {"Vzz_1e21_V_per_m2": -0.26, "asymmetry": 0.0, "isotope": "25Mg", "quadrupole_coupling_size_MHz": 1.26, "highest_NQR_line_MHz": 0.378}, "Cl1": {"Vzz_1e21_V_per_m2": 8.18, "asymmetry": 0.0, "Vzz_axis": "along c (towards a neighbouring Mg)", "isotope": "35Cl", "quadrupole_coupling_size_MHz": 16.2, "highest_NQR_line_MHz": 8.08}, "Cl2": {"Vzz_1e21_V_per_m2": 4.27, "asymmetry": 0.0, "Vzz_axis": "along c (towards a neighbouring Mg)", "isotope": "35Cl", "quadrupole_coupling_size_MHz": 8.44, "highest_NQR_line_MHz": 4.22}, "Cl3": {"Vzz_1e21_V_per_m2": 7.86, "asymmetry": 0.08, "Vzz_axis": "at right angles to c (towards a neighbouring Mg)", "isotope": "35Cl", "quadrupole_coupling_size_MHz": 15.5, "highest_NQR_line_MHz": 7.77}}}, "structure": {"cell": {"a": 4.964, "c": 25.958}, "sites": [["Rb", "2a", 0, 0, 0], ["Rb", "4e", 0, 0, 0.1826], ["Mg", "4e", 0, 0, 0.4026], ["Cl", "2b", 0, 0, 0.5], ["Cl", "4e", 0, 0, 0.3074], ["Cl", "8g", 0, 0.5, 0.0945]], "relaxed_in": "r²SCAN+rVV10", "starting_structure": "a calculated one, made by putting other elements into a structure from the Materials Project or the Crystallography Open Database and relaxing it with the learned potential PET-OMat"}, "ground_state": {"method": "r²SCAN+rVV10", "program": "dft", "energy_above_hull_meV_per_atom": 0, "magnetic_order": "none"}, "notes_on_the_results": {"notes": ["By Löwdin's projections, Cl1's p orbital along the axis of Vzz holds 1.87 electrons, and the two across it 1.96 each on average; Cl2's p orbital along the axis of Vzz holds 1.89 electrons, and the two across it 1.95 each on average; Cl3's p orbital along the axis of Vzz holds 1.87 electrons, and the two across it 1.96 each on average. These counts move charge from anions to cations, so they compare only between sites with like neighbours, and to about 0.03 electron. In our tests an imbalance of under 0.2 electron followed the gradient poorly."]}, "run_times": {"this_property": ["r²SCAN+rVV10 single point with electric field gradients (12 atoms, 128 k-points): 11 s on 4 vCPUs (AMD EPYC).", "r²SCAN+rVV10 single point (12 atoms, 128 k-points): 36 s on 4 vCPUs (Intel Xeon).", "Together these used 3.1 vCPU-minutes."]}}